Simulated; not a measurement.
{"formula": "Cs2GeSe3", "space_group": "C2/m", "property": "band gap under pressure", "method": {"name": "r²SCAN+rVV10, from cells of slightly less and more volume with the shape and atoms relaxed, at 0 K", "program": "dft", "known_error": "In our tests of r²SCAN on nine mostly stiff crystals without moments, the gap's dE/d ln V was on average 1.0 eV from the measured one and its dE/dP 7 meV per GPa, though a soft crystal's error per GPa can be many times that."}, "notes": ["The remaining notes are on the crystal's structure and ground state.", "The gap in r²SCAN+rVV10 is typically 20 to 30% too narrow, by our tests."], "caution": "Some of these results are doubtful; see the notes after them.", "structure": {"cell": {"a": 14.068, "b": 7.383, "c": 10.244, "beta": 123.53}, "sites": [["Cs", "4i", 0.0847, 0, 0.3615], ["Cs", "4i", 0.2991, 0, 0.1782], ["Ge", "4i", 0.3844, 0, 0.8168], ["Se", "4g", 0, 0.2582, 0], ["Se", "4i", 0.2053, 0, 0.7722], ["Se", "4i", 0.3941, 0, 0.6001]], "relaxed_in": "r²SCAN+rVV10", "starting_structure": "a calculated one from the Materials Project"}, "values": {"gap_slope_with_pressure_meV_per_GPa": 20.8, "gap_slope_with_log_volume_eV": -0.3, "least_direct_gap_slope_with_log_volume_eV": -0.73, "hydrostatic_bulk_modulus_GPa": 14.7}, "ground_state": {"method": "r²SCAN+rVV10", "program": "dft", "energy_above_hull_meV_per_atom": 0, "band_gap_eV": 2.03, "magnetic_order": "none"}, "notes_on_the_results": {"notes": ["With 2% less and more volume (steps of 0.02 in ln V), and the shape and atoms relaxed, the pressure changes by +0.31 and −0.28 GPa, which is a bulk modulus of 14.7 GPa. Each 1% of volume changes a by 0.53%, b by 0.31% and c by 0.44%, and the angles too.", "The r²SCAN+rVV10 gap changes by +6 meV when squeezed and by −6 meV when stretched, so dE/d ln V is −0.30 eV and dE/dP is 20.8 meV per GPa.", "The least direct gap changes by +15 meV when squeezed and by −15 meV when stretched, so its dE/d ln V is −0.73 eV and its dE/dP is 49.7 meV per GPa.", "A slope of under 1 eV in the volume is within the method's error, so even its sign is unsure.", "The remaining notes are on the crystal's structure and ground state.", "Learned potentials relaxed some other structures of this formula and put them higher, and DFT didn't calculate them, so one may still be lower."]}, "run_times": {"this_property": ["r²SCAN+rVV10 relaxation in a fixed cell, 6 runs (12 atoms, 100 k-points): from 7 s (1 step) to 24 s (3 steps) on 16 vCPUs (AMD EPYC), summing to 1.9 min.", "r²SCAN+rVV10 relaxation in a fixed cell, 3 runs (12 atoms, 100 k-points): from 4 s (4 steps) to 4 s (5 steps) on one H100 GPU, summing to 12 s.", "r²SCAN+rVV10 single point with band energies, 3 runs (12 atoms, 3×3×3 k-mesh): from 11 s (bands at 35 k-points) to 18 s (bands at 50 k-points) on 16 vCPUs (AMD EPYC), summing to 41 s.", "Together these used 41 vCPU-minutes and 12 s of an H100."]}}